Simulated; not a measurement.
{"property": "binding of a point defect to a dislocation", "host": "GaP", "host_structure": "zinc-blende", "dislocation": "perfect 60° dislocation", "burgers_vector": "1/2⟨110⟩, 3.86 Å long", "line": "⟨110⟩", "glide_plane": "{111}", "core": "Ga core", "form": "glide set, with a 5/7 ring and a single period (rings as seen along the line)", "defect": "S in place of P", "series": ["Substitutes for P, and its vacancy, at the perfect 60° dislocation (Ga core) in GaP, by defect", "S in place of P at the dislocations of GaP, by dislocation"], "definition": "The defect's energy in the perfect crystal less that at its best place found at the core, each over the same cell without it, so that a positive value means attraction. The defect is defined by the atoms added and removed, and may take any shape. The main value has the Fermi level at the middle of each method's own gap, and on each side the charge that HSE06 makes stable there, among those found. The cores' own bands keep their filling.", "cell": "A periodic cell of 576 atoms, 15.4 Å long along the line, has two straight dislocations of opposite sign. Each lies 19 Å from the nearest other, and the cell was strained to cancel its mean stress, except along the line. They were begun undissociated, and the cell is too small for widely split partials. The two cores are chemically unlike, and can carry opposite charges, which shifts each one's electrostatic potential. One dislocation takes the defect.", "method": "Plane-wave PAW DFT in our DFT code, at 0 K, with no vibrations or spin–orbit coupling. Every run has a cutoff of 330 eV (the middle of its fade, and below the program's default for many elements) and Gaussian smearing of 0.01 eV. r²SCAN relaxed the structures, at its own lattice. The values in HSE06 and a dielectric-dependent r²SCAN hybrid (10.7% exact exchange, which is 1/ε∞ in r²SCAN) are single points on those. Each supercell's energy follows our DFT code's search for lower electronic states, magnetic ones included. The reference is a perfect supercell of 576 atoms with the same length along the line. Forces are under 0.02 eV/Å, at the k-point (¼, ¼, ¼). Charged cells have Kumagai and Oba's correction, with r²SCAN's static permittivity (a mean of 11.4), and the two cells are aligned by the potential at the atoms farthest from the cores. A charge counts only where our own test finds its carriers bound to the defect, and not spread through the cell or along a core. A carrier that only a hybrid's own relaxation would trap is missed.", "search": "At the core the learned potential PET-MAD made 57 relaxations, from unlike sites and from random leaps. At each charge of the main search another learned potential relaxed 36 starts. DFT relaxed 20 structures: the lowest of those and some sites picked for their strain or bonding, and at other charges its own lowest and some with a bond opened. The perfect crystal was searched likewise, with 4 in DFT.", "known_errors": "This kind of calculation missed its small check against measurements. In Si, r²SCAN binds neutral O 44% and neutral B 90% more strongly than measured, and neutral Au 53% more weakly, though measurements average over sites. A weaker check of sites, mostly against images of nitride alloys, passed with 9 of 10: in eight cases in GaN, AlN and diamond (four from one experiment) r²SCAN puts the solute on the observed side of the core, as its size alone would, and in GaN it picks the dislocation that gathers more Al, but not the one that gathers more Mg. Binding energies in other hosts, and the charge levels, are unchecked. In 15 repeats, a cell with 1.8 times the atoms changed r²SCAN's binding by 0.025 eV (3%) on average, and by up to 0.08 eV (20%) for a charged dopant in GaAs. In 5, a longer line changed it by 0.016 eV (1%) on average. In 29 random cases, two searches from different seeds, one twice as wide and neither with exchanges of atoms, gave main values within 0.05 eV in 25. For a vacancy and an interstitial in SiC they differed by 0.6 and 0.7 eV (19 and 66%). In 6 cases the energy at some charge differed by over 0.1 eV, so the other charges and the levels are less sure. On 67 bindings in 14 semiconductors, r²SCAN in VASP differed by 0.024 eV (2%) on average, and at most by 0.18 eV (43%), for Cu in InP. That leaves out five in which VASP ended in another spin state, and those in which it gave no value. In 58 tests of r²SCAN, PBEsol and RPBE on small cells, these settings gave forces within 0.5% of those at 600 eV with the default cores.", "charge": {"at_the_core": 0, "in_the_perfect_crystal": 1}, "binding_energy_eV": {"r²SCAN": 0.36, "HSE06": 0.23, "dielectric-dependent r²SCAN hybrid": 0.31}, "agreement": "All find attraction. They span 0.13 eV, or 43% of their mean size.", "by_charge": {"+1": {"r²SCAN at the core": "4 Ga at 2.36–2.45 Å, 0.0 μB", "r²SCAN in the perfect crystal": "4 Ga at 2.45 Å, 0.0 μB", "binding_eV": {"r²SCAN": 0.24, "HSE06": 0.23}}, "0": {"r²SCAN at the core": "4 Ga at 2.37–2.40 Å, 1.0 μB", "r²SCAN in the perfect crystal": "leaves electrons in a band"}, "−1": {"r²SCAN at the core": "4 Ga at 2.35–2.40 Å, 0.0 μB", "r²SCAN in the perfect crystal": "leaves electrons in a band"}, "−3": {"r²SCAN at the core": "leaves electrons in a band", "r²SCAN in the perfect crystal": "not calculated"}}, "charge_levels": {"about": "Transitions between the charges that count, in eV above the perfect crystal's valence edge, so with no shallow, hydrogen-like ones. HSE06 has only the charges that r²SCAN makes stable, or nearly so, in or near its gap, at the core or in the crystal. The core's are given only within the window in which the clean core stays neutral, as judged by the clean array's bands and by opening or forming a bond to trap two carriers, with like trials of one. Here it's narrowed by a deeper trap, which separate runs found by relaxing a guest's charged form without the guest.", "r²SCAN": {"crystal's_gap": 1.85, "in_the_perfect_crystal": "none found", "window": [0.22, 1.11], "at_the_core": {"+1/0": 0.8, "0/−1": 0.85}, "binding_eV_with_the_Fermi_level_at_the_window's_ends": [0.24, 0.81]}, "HSE06": {"crystal's_gap": 2.23, "in_the_perfect_crystal": "none found", "window": [0.28, 1.47], "at_the_core": {"+1/0": 1.11, "0/−1": 1.13}, "binding_eV_with_the_Fermi_level_at_the_window's_ends": [0.23, 0.93]}}, "by_place": {"about": "r²SCAN's binding at each unlike place that it relaxed, with the charge +1 there and in the perfect crystal.", "columns": ["x from the core's middle (Å)", "y", "the clean site's volume (% over the crystal's)", "nearest atoms", "binding (eV)"], "rows": [[2.6, 3.1, -5.0, "4 Ga at 2.36–2.45 Å", 0.24], [-0.5, 3.2, -5.8, "4 Ga at 2.38–2.44 Å", 0.12], [-5.4, -0.2, 0.2, "4 Ga at 2.36–2.58 Å", -0.03], [8.8, -9.7, 0.2, "4 Ga at 2.44–2.46 Å", -0.04, "between the dislocations"], [-0.4, -3.2, 15.8, "3 Ga at 2.37–2.48 Å", -0.12], [-2.1, -0.2, 1.7, "4 Ga at 2.30–2.61 Å", -0.16]]}, "structures_in_r²SCAN": {"about": "Of the main states. Atoms are given in Å from the guest, with z along the line, and at the core y normal to {111}. The crystal's nearest neighbours are 2.36 Å apart. A Löwdin charge depends on its basis, and suits only a comparison of the two places.", "clean_core": {"period_ang": 3.86, "in_7.71_ang_of_line": {"rings_of_3_4_5_or_7_atoms": {"5": 2, "7": 6}, "atoms_without_their_four_usual_neighbours": {"Ga bonded to 1 Ga and 2 P": 2, "Ga bonded to 1 Ga and 3 P": 2}}, "shortest_and_longest_bonds_ang": {"Ga–P": [2.28, 2.56], "Ga–Ga": [2.41, 2.41]}, "least_and_greatest_bond_angle_deg": [93, 143]}, "at_the_core": {"ang_from_the_core's_middle": 3.4, "side": "the extra half-plane's (compressed)", "clean_site's_Voronoi_volume_percent_over_the_crystal's": -5.8, "clean_site's_neighbours": {"Ga": 4}, "electron's_potential_energy_at_the_clean_site_over_the_far_atoms'_eV": 0.09, "nearest_atoms": "4 Ga at 2.37–2.40 Å", "ang_off_its_site": 0.19, "host_atoms_that_moved_over_0.3_bonds": 0, "Lowdin_charge_e": -0.06, "moment_added_to_the_cell_muB": 1.0, "guest's_Hirshfeld_moment_muB": 0.03, "atoms": ["S 0.00 0.00 0.00", "Ga 2.25 0.69 -0.25", "Ga -1.07 0.68 -2.01", "Ga -1.10 0.66 2.00", "Ga 0.46 -2.35 0.05", "P -3.09 -0.37 -1.73", "P 3.17 -0.22 1.63", "Ga 0.38 -2.34 -2.73", "P -1.09 2.96 1.92", "P 2.19 2.97 -0.19", "P -1.09 2.97 -1.93", "P -3.14 -0.36 2.10", "Ga 2.59 -2.48 1.27", "P -1.53 -3.45 0.48", "P 0.07 -0.15 3.81", "P 0.08 -0.24 -3.82", "P 3.20 -0.22 -2.20", "Ga -2.74 -2.74 -1.48", "Ga 1.11 3.69 1.78"]}, "in_the_perfect_crystal": {"nearest_atoms": "4 Ga at 2.45 Å", "ang_off_its_site": 0.0, "host_atoms_that_moved_over_0.3_bonds": 0, "Lowdin_charge_e": -0.1, "moment_added_to_the_cell_muB": 0.0, "charge_correction_eV": 0.07, "atoms": ["S 0.00 0.00 0.00", "Ga 2.31 0.82 0.00", "Ga -1.16 0.82 2.00", "Ga -1.16 0.82 -2.00", "Ga 0.00 -2.45 0.00", "P -1.11 3.16 -1.92", "P -3.35 -0.01 -1.92", "P -1.11 3.16 1.92", "P -3.35 -0.01 1.92", "P 3.33 -0.01 1.94", "P 2.22 3.16 0.00", "P 1.12 -3.14 1.94", "P 3.33 -0.01 -1.94", "P -2.24 -3.14 0.00", "P 1.12 -3.14 -1.94", "P 0.01 -0.01 -3.86", "P 0.01 -0.01 3.86"]}}, "run_times": ["r²SCAN relaxation of the host alone in the dipole's cell, with a search for lower electronic states, in our DFT code (576 atoms): 45 s on one H100.", "a search of a defect's sites and shapes, with the learned potential PET-MAD, 2 runs (576 atoms): 235 to 242 s each on 16 vCPUs (AMD EPYC, AMD EPYC 9755).", "r²SCAN relaxation of the defect in the dipole's cell, with a search for lower electronic states, in our DFT code, 20 runs (576 atoms): 43 to 137 s each on one H100.", "relaxations with a learned potential, and not DFT, 7 runs (576 atoms): 4 to 14 s each on one shared H100.", "r²SCAN relaxation of the host after the guest has left, in the dipole's cell, with a search for lower electronic states, in our DFT code, 3 runs (576 atoms): 47 to 56 s each on one H100.", "HSE06 single point of the defect in the dipole's cell, with a search for lower electronic states, in our DFT code, 4 runs (576 atoms): 88 to 98 s each on one H100.", "HSE06 single point of the host alone in the dipole's cell, with a search for lower electronic states, in our DFT code (576 atoms): 85 s on one H100.", "r²SCAN relaxation of carriers that the clean core traps, in the dipole's cell, with a search for lower electronic states, in our DFT code, 6 runs (576 atoms): 64 to 160 s each on one H100.", "HSE06 single point of carriers that the clean core traps, in the dipole's cell, with a search for lower electronic states, in our DFT code, 2 runs (576 atoms): 90 to 91 s each on one H100.", "dielectric-dependent r²SCAN hybrid single point of the defect in the dipole's cell, with a search for lower electronic states, in our DFT code (576 atoms): 126 s on one H100.", "dielectric-dependent r²SCAN hybrid single point of the host alone in the dipole's cell, with a search for lower electronic states, in our DFT code (576 atoms): 116 s on one H100.", "r²SCAN relaxation of the host alone in the perfect supercell, with a search for lower electronic states, in our DFT code (576 atoms): 35 s on one H200.", "r²SCAN relaxation of the defect in the perfect supercell, with a search for lower electronic states, in our DFT code, 4 runs (576 atoms): 41 to 112 s each on one H100.", "HSE06 single point of the defect in the perfect supercell, with a search for lower electronic states, in our DFT code (576 atoms): 90 s on one H100.", "HSE06 single point of the host alone in the perfect supercell, with a search for lower electronic states, in our DFT code (576 atoms): 79 s on one H200.", "dielectric-dependent r²SCAN hybrid single point of the defect in the perfect supercell, with a search for lower electronic states, in our DFT code (576 atoms): 124 s on one H100.", "dielectric-dependent r²SCAN hybrid single point of the host alone in the perfect supercell, with a search for lower electronic states, in our DFT code (576 atoms): 112 s on one H200."]}